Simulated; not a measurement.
{"property": "capture of carriers at a defect's level", "host": "4H-SiC", "formula": "SiC", "space_group": "P6_3mc", "defect": "O on a site of C next to a vacancy of C", "symbol": "O_C–v_C", "level": "(0/-1)", "lies_on": "the hexagonal site of C and the quasi-cubic site of C", "series": ["Capture at the levels of O_C–v_C in 4H-SiC", "Capture at the (0/-1) level of O_C in 4H-SiC, alone and with a neighbouring defect", "Capture at the (0/-1) level of v_C in 4H-SiC, alone and with a neighbouring defect"], "method": "Every value is calculated by DFT, and not measured, in our plane-wave PAW DFT code. Each is under its method's name: the screened hybrid HSE06; DD-r²SCAN, which is r²SCAN with a share of 1/ε∞ = 0.151 of unscreened exact exchange; the middle-range hybrid HISS; or plain r²SCAN, whose gap is too narrow. The cell has 160 sites, on r²SCAN's lattice, with a shifted 2×2×2 k-mesh and smooth cutoffs centred on 510 eV (HSE06 and HISS) and 540 eV (DD-r²SCAN and r²SCAN). Each charge's start came from a search of many sites, shapes and spins in r²SCAN and HSE06, on an earlier build. HSE06 relaxed those starts. To find two states that a downhill path joins, one charge's structure is then given the other charge and relaxed. Each method relaxed both states at those spins, and followed each along the line through the minima, with closed shells kept unpolarised. Lower electronic states were searched for at both minima's structures, and not at the other points. The points take a looser SCF tolerance than the default, which moved a test's energy by under 0.2 meV. Where the carrier leaves its orbital on the defect, the difference of the two curves is extended as a straight line. Levels have Kumagai and Oba's correction (Phys. Rev. B 89, 195205), and count from that method's own band edges. The ions beyond the cell are added, as a second vibration that a point charge displaces, to the relaxation energies, Huang–Rhys factors, light, barriers and cross-sections. Cross-sections follow Alkauskas, Yan and Van de Walle (Phys. Rev. B 90, 075202), on each method's anharmonic curves. All take HSE06's electron–phonon coupling with the bands within 26 meV of the edge, uncorrected for the cell's charge, and a point charge's Sommerfeld factor at HSE06's harmonic mean mass. That analysis is by our own code. There is no spin–orbit coupling, dispersion term, vibrational entropy or narrowing of the gap by vibrations.", "lab_check": {"result": "This kind missed most of the marks that were set before it was compared with measurements. Only its levels passed. The figures are HSE06's, mostly for Si, Ge and GaN, and no gate oxide or silicon nitride was checked.", "levels": "Passed in HSE06 and DD-r²SCAN, and missed in the other two. 55 of 57 were found, and missed by 0.13 eV on average (10% of the gap), and by up to 0.67. DD-r²SCAN's missed by 0.13, HISS's by 0.18 and r²SCAN's by 0.28. Differences within a host missed by 0.14 eV, which is 90% of their mean size, though those over 0.2 eV had the right sign in 93% of pairs. The only three in oxides (Ga₂O₃ and ZnO) were all about 0.4 eV too shallow (34 to 71% of their depth). HSE06's gaps of GaN and AlN are 8% too narrow, and the other hybrids' 5 to 16% too wide. Oxides' gaps may be further off.", "relaxation_energies": "Missed. 20 were too large by 0.17 eV on average (53% of the measured mean), as an offset and not a factor, and the other hybrids' were larger still. In GaN about 0.07 eV of that comes from how the measured ones are defined. Changes within a host were good to 28%, and those over 0.1 eV had the right sign in 96% of pairs. Ten phonon energies were 37% too low, largely as they leave out the ions beyond the cell.", "light": "Missed. All 16 energies were too low, by 0.45 eV on average (17%; DD-r²SCAN's missed by 12% and HISS's by 11%) and by up to 1.3 in ZnO, though changes over 0.2 eV within a host all had the right sign. Ten widths in GaN were within 11% on average, but their order was unreliable.", "cross_sections": "Missed badly. 30 of 44 got a value. The 16 that release under three times their relaxation energy were off by a median factor of 10, and by up to 10⁵. The other 14 were off by a median factor of about 6,000, and by up to 10¹⁰ or more, nearly all too low, as were all 7 at attractive centres.", "barriers": "Missed. The cross-sections' own had a value for only 11, which missed by 0.02 eV on average, or as much as their size. Of the 16 classical barriers on the curves, 8 were under 0.1 eV, and the rest were 0.12 to 2.3 eV. So a high barrier or a small cross-section here doesn't show that the real capture is slow."}, "known_error": "A random sample, of 69 levels of 25 defects, was repeated in HSE06 in a cell about twice as large, at one k-point. In gaps over 2 eV the levels moved by 0.3% of the gap on average, the relaxation energies by 1.5% of their mean and the barriers by 5% of theirs. In narrower gaps those were 1.3%, 7% and 27%, the last mostly in a few cases. Cross-sections typically moved under twofold, but at worst by over 10⁵ (in Ge). By the later, fuller set of those repeats, about one in nine distances between the minima, and one in seven Huang–Rhys factors, moved by 10% or more. Searching 26 crossings in all coordinates changed their barriers by about 20% of their mean, and lowered 5 by over 0.1 eV. In a small cell, VASP's HSE06 repeated 172 sums of the two relaxation energies to 0.3% of their mean in the wider gaps, and to 0.5% in the narrower. In one more it ended in another electronic state, and was 55% higher. A barrier that rests on an extended curve is rough. Searching 61 defects again, with three times the random moves, found a lower state at 7 of their 183 stable charges (4%).", "definitions": "Q is the mass-weighted distance along the straight line from the higher charge's minimum (x = 0) to the lower's (x = 1). A charge's relaxation energy is its energy at the other's structure above its own minimum. Its phonon energy is from the cell's curvature along Q about that minimum, and its Huang–Rhys factor counts the phonons in its relaxation. A barrier on the curves is the least classical energy at which the two states meet, with the carrier at its band's edge. Tunnelling or a crossing off the line can make a real activation energy far lower, and a repulsive centre's field adds to it. Marcus's is (released − λ)²/4λ, for the mean relaxation energy λ, where the two are within twofold. A capture is inverted if it releases more than the final charge's relaxation energy. Light's energies are vertical ones, between the level and that band's edge. They're given where they lie in the gap and both charges keep the carrier on the defect, and don't show that it glows. A width is at half height, for a Gaussian. It takes one vibration along the line for all those in the cell, and so is narrower than they would give wherever soft and stiff ones both take part. A cross-section is for direct capture by many phonons alone, into one final structure, and is the coefficient over √(3kT/m), with the density-of-states mass. It leaves out capture through excited or hydrogen-like states, other vibrations, Auger capture and light, so a real one can be far larger. The carrier is taken to be in its band, though many oxides trap holes by themselves. A host's atom between the sites, with an empty site beside it, has sometimes just swung aside by about 1 Å, with its bonds whole. A small v is a vacancy.", "notes_with_values_in_HSE06_unless_they_name_another_method": ["Some of these results are doubtful; see the notes after them."], "band_gap_eV": {"HSE06": 3.14, "DD-r²SCAN": 3.5, "HISS": 3.68, "r²SCAN": 2.61}, "level_above_valence_band_eV": {"HSE06": 2.97, "DD-r²SCAN": 3.09, "HISS": 3.4, "r²SCAN": 2.5}, "distance_between_the_minima_u½Å": {"HSE06": 1.03, "DD-r²SCAN": 1.04, "HISS": 1.04, "r²SCAN": 1.0}, "longest_move_of_an_atom_Å": {"HSE06": 0.08, "DD-r²SCAN": 0.08, "HISS": 0.09, "r²SCAN": 0.08}, "part_of_each_relaxation_energy_from_ions_beyond_the_cell_eV": 0.09, "states": [{"charge": 0, "net_spin_μB": 0, "structure_in_HSE06": "One O lies 0.36 Å from a 4-fold site of C, with 3 Si at 1.83 to 1.85 Å. A 4-fold site of C is empty, 3.38 Å from the O. Of the host's other atoms, these have drawn together: Si–Si from 3.08 to 2.30 Å, Si–Si from 3.08 to 2.44 Å and Si–Si from 3.08 to 2.42 Å.", "relaxation_energy_eV": {"HSE06": 0.37, "DD-r²SCAN": 0.4, "HISS": 0.43, "r²SCAN": 0.36}, "phonon_energy_meV": {"HSE06": 48, "DD-r²SCAN": 50, "HISS": 52, "r²SCAN": 48}, "Huang_Rhys_factor": {"HSE06": 6.8, "DD-r²SCAN": 7.1, "HISS": 7.3, "r²SCAN": 6.4}}, {"charge": -1, "net_spin_μB": 1, "structure_in_HSE06": "One O lies 0.40 Å from a 4-fold site of C, with 3 Si at 1.80 to 1.85 Å. A 4-fold site of C is empty, 3.42 Å from the O. Of the host's other atoms, these have drawn together: Si–Si from 3.08 to 2.30 Å, Si–Si from 3.08 to 2.42 Å and Si–Si from 3.08 to 2.41 Å.", "relaxation_energy_eV": {"HSE06": 0.32, "DD-r²SCAN": 0.36, "HISS": 0.37, "r²SCAN": 0.3}, "phonon_energy_meV": {"HSE06": 43, "DD-r²SCAN": 46, "HISS": 48, "r²SCAN": 44}, "Huang_Rhys_factor": {"HSE06": 6.0, "DD-r²SCAN": 6.5, "HISS": 6.7, "r²SCAN": 5.6}}], "electron_capture": {"reaction": "O_C–v_C(0) + e⁻ → O_C–v_C(-1)", "centre": "neutral", "energy_released_eV": {"HSE06": 0.17, "DD-r²SCAN": 0.41, "HISS": 0.28, "r²SCAN": 0.11}, "barrier_rests_on_an_extended_curve_in": "DD-r²SCAN", "barrier_on_the_curves_eV": {"HSE06": 0.02, "DD-r²SCAN": 0.0, "HISS": 0.01, "r²SCAN": 0.04}, "Marcus's_barrier_eV": {"HSE06": 0.02, "DD-r²SCAN": 0.0, "HISS": 0.01, "r²SCAN": 0.04}, "emitted_light_eV": {"DD-r²SCAN": 0.06}, "absorbed_light_that_frees_the_carrier_eV": {"HSE06": 0.54, "DD-r²SCAN": 0.82, "HISS": 0.71, "r²SCAN": 0.47}, "direct_multiphonon_cross_section_at_300_K_cm²": {"HSE06": 1.4e-15, "DD-r²SCAN": 2.7e-15, "HISS": 2.1e-15, "r²SCAN": 7e-16}, "its_range_among_the_hybrids_in_decades": 0.3, "in_HSE06": {"coupling_eV_per_u½Å": 0.035, "coupling_taken_at": "O_C–v_C(-1)", "Sommerfeld_factor_at_300_K": 1.0, "coefficient_at_300_K_cm³_per_s": 2.8e-08, "cross_section_cm²": {"150 K": 2.2e-15, "450 K": 1.1e-15}, "its_activation_energy_near_300_K_eV": -0.02}}, "hole_capture": {"reaction": "O_C–v_C(-1) + h⁺ → O_C–v_C(0)", "centre": "attractive", "energy_released_eV": {"HSE06": 2.97, "DD-r²SCAN": 3.09, "HISS": 3.4, "r²SCAN": 2.5}, "barrier_rests_on_an_extended_curve_in": "HSE06 and r²SCAN", "barrier_on_the_curves_eV": {"HSE06": "over 1.3", "DD-r²SCAN": "over 2.5", "HISS": "over 2.5", "r²SCAN": "over 2.5"}, "Marcus's_barrier_eV": {"HSE06": "over 2.5", "DD-r²SCAN": "over 2.5", "HISS": "over 2.5", "r²SCAN": "over 2.5"}, "emitted_light_eV": {"HSE06": 2.6, "DD-r²SCAN": 2.69, "HISS": 2.97, "r²SCAN": 2.14}, "its_width_at_0_K_eV": {"HSE06": 0.37, "DD-r²SCAN": 0.39, "HISS": 0.4, "r²SCAN": 0.37}, "absorbed_light_that_frees_the_carrier_eV": {"DD-r²SCAN": 3.45}, "doubts_on_the_cross_section": "An attractive centre often captures much faster through its hydrogen-like states.", "direct_multiphonon_cross_section_at_300_K_cm²": {"DD-r²SCAN": "under 1e-24", "HISS": "under 1e-24", "r²SCAN": "under 1e-24"}, "in_HSE06": {"coupling_eV_per_u½Å": 0.0052, "coupling_taken_at": "O_C–v_C(0)", "Sommerfeld_factor_at_300_K": 13.0}}, "agreement_between_methods": {"the_level_lies": {"in the gap's upper half": "HSE06, DD-r²SCAN, HISS and r²SCAN"}, "the_lower_barrier_on_the_curves_is": {"the electron's": "DD-r²SCAN, HISS and r²SCAN"}, "the_electron's_capture_is": {"not inverted": "HSE06, HISS and r²SCAN", "inverted": "DD-r²SCAN"}, "the_hole's_capture_is": {"inverted": "HSE06, DD-r²SCAN, HISS and r²SCAN"}, "range_of_λ_among_the_hybrids_as_percent_of_its_mean": 15}, "atoms_in_HSE06": {"orbital_that_takes_the_carrier": "By Löwdin's projections at x = 0.5 and one k-point, which can make like atoms differ, it has 17% on Si1 (mostly s), 11% on Si5 (mostly p), 10% on Si6 (mostly p), 6% on C1 (mostly p) and 6% on C2 (mostly p), and 10% on the half of the atoms that is furthest from the defect.", "bonds_and_near_distances_that_change_most_Å_from_0_to_-1": ["Si6–Si5 3.172 → 3.037", "Si7–Si6 3.188 → 3.095", "Si7–Si5 3.179 → 3.087", "C1–Si1 2.143 → 2.195", "Si1–C2 2.154 → 2.201", "Si8–C1 1.909 → 1.871", "C4–Si5 1.871 → 1.907", "Si6–C3 1.871 → 1.906", "Si9–C2 1.905 → 1.870"], "shortest_distances_between_a_vacancy's_neighbours_Å": ["Si–Si 2.30 → 2.30 (3.08 in the perfect crystal)", "Si–Si 2.42 → 2.41 (3.08 in the perfect crystal)", "Si–Si 2.44 → 2.42 (3.08 in the perfect crystal)", "Si–Si 3.17 → 3.04 (3.08 in the perfect crystal)", "Si–Si 3.18 → 3.09 (3.08 in the perfect crystal)", "Si–Si 3.19 → 3.10 (3.08 in the perfect crystal)"], "columns": "atom | place at x = 0, in Å from the defect's middle | move to x = 1, in Å | moments at x = 0 and 1, in μB", "nearest_atoms": ["O1 | 0.00 -1.06 -1.31 | 0.00 -0.02 -0.04 | 0.00 0.03", "Si1 | 0.00 1.28 0.30 | 0.00 -0.04 -0.05 | 0.00 0.16", "Si2 | 0.00 -0.77 -3.12 | 0.00 0.00 -0.01 | 0.00 0.01", "Si3 | 1.57 -1.68 -0.58 | -0.01 0.02 0.01 | 0.00 0.02", "Si4 | -1.57 -1.68 -0.58 | 0.01 0.02 0.01 | 0.00 0.02", "Si5 | 1.58 0.20 1.79 | -0.07 0.01 0.04 | 0.00 0.10", "Si6 | -1.59 0.19 1.80 | 0.07 0.01 0.03 | 0.00 0.10", "Si7 | 0.00 2.96 1.88 | 0.00 -0.06 -0.03 | 0.00 0.02", "C1 | -1.51 1.93 -1.06 | -0.03 0.03 -0.06 | 0.00 0.06", "C2 | 1.52 1.94 -1.07 | 0.03 0.03 -0.05 | 0.00 0.06", "C3 | -3.17 1.07 1.32 | 0.03 -0.01 0.00 | 0.00 0.00", "C4 | 3.17 1.07 1.31 | -0.03 -0.01 0.01 | 0.00 0.00", "Si8 | -1.51 1.92 -2.97 | -0.01 0.01 -0.02 | 0.00 0.02", "Si9 | 1.52 1.93 -2.98 | 0.01 0.01 -0.02 | 0.00 0.02"]}, "curves_in_HSE06": {"columns": "x | Q in u½Å | the cell's energy in eV above its own minimum, of O_C–v_C(0) | of O_C–v_C(-1). Brackets mark a point that the curve leaves out, as one charge's electrons are changing their state there or before it, and a dash one that wasn't obtained.", "points": ["-2.97 | -3.07 | 2.599 | –", "-2.18 | -2.26 | 1.400 | –", "-1.43 | -1.48 | 0.602 | (1.124)", "-0.70 | -0.72 | 0.141 | (0.615)", "0.00 | 0.00 | 0.000 | 0.229", "0.25 | 0.26 | 0.018 | 0.131", "0.50 | 0.52 | 0.072 | 0.059", "0.75 | 0.78 | 0.161 | 0.015", "1.00 | 1.03 | 0.286 | 0.000", "1.77 | 1.83 | 0.883 | 0.146", "2.55 | 2.64 | 1.807 | 0.605", "3.34 | 3.46 | 3.052 | 1.399", "4.21 | 4.36 | (4.094) | (2.272)"]}, "host_crystal": {"primitive_cell_Å": ["3.0779 0.0000 0.0000", "-1.5390 2.6655 0.0000", "0.0000 0.0000 10.0772"], "supercell_matrix": [[0, 4, 0], [2, -1, -1], [-5, -2, 0]], "nearest_image_Å": 12.3, "means_over_directions_in_r²SCAN": {"optical_permittivity": 6.64, "static_permittivity": 10.0, "mean_longitudinal_optical_phonon_meV": 121}, "masses_of_one_band_and_valley_in_HSE06": {"electron": {"density_of_states": 0.35, "harmonic_mean": 0.34}, "hole": {"density_of_states": 1.6, "harmonic_mean": 0.68}}}, "notes_on_the_results": {"notes_with_values_in_HSE06_unless_they_name_another_method": ["This O_C–v_C(0) lies 0.05 eV above the lowest that was found at that charge. The level between the two charges' lowest states is at 3.02 eV from the valence band's edge.", "When the lowest O_C–v_C(0) was given an electron, it relaxed to a state 0.10 eV above the lowest O_C–v_C(-1)."]}, "run_times": ["HSE06 relaxation and search for lower electronic states in our DFT code, 4 runs (159 atoms): 24 to 35 s each on one H100.", "HSE06 in our DFT code: both charges' relaxations, the points of both curves, and the searches for lower electronic states (159 atoms): 206 s on one H100.", "HSE06 relaxation of the perfect supercell, and band edges in the primitive cell, in our DFT code (160 atoms): 17 s on one H200.", "HSE06 electron–phonon couplings with the band edges in our DFT code (159 atoms): 163 s on one H100.", "DD-r²SCAN in our DFT code: both charges' relaxations, the points of both curves, and the searches for lower electronic states (159 atoms): 302 s on one H100.", "DD-r²SCAN relaxation of the perfect supercell, and band edges in the primitive cell, in our DFT code (160 atoms): 22 s on one H200.", "HISS in our DFT code: both charges' relaxations, the points of both curves, and the searches for lower electronic states (159 atoms): 265 s on one H100.", "HISS relaxation of the perfect supercell, and band edges in the primitive cell, in our DFT code (160 atoms): 24 s on one H200.", "r²SCAN in our DFT code: both charges' relaxations, the points of both curves, and the searches for lower electronic states (159 atoms): 1,139 s on 32 vCPUs (AMD EPYC 9755).", "r²SCAN relaxation of the perfect supercell, and band edges in the primitive cell, in our DFT code (160 atoms): 27 s on 32 vCPUs (AMD EPYC)."]}